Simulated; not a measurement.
{"film": "amorphous In–Ga–Zn oxide (In:Ga:Zn = 1:1:2)", "defect": "one H in an oxygen vacancy", "method": "Plane-wave PAW DFT in VASP 6.6.1, with the potentials In_d, Ga_d_GW, Zn, O and H, at 450 eV, in a periodic amorphous cell of about 72 metal atoms, made self-consistent at the one k-point (¼, ¼, ¼). Each run begins with a rough one in PBEsol, which in a charged cell gives a BRMIX warning, as it starts from neutral atoms. Every run is a single point at a structure that r²SCAN relaxed in our DFT code, in a cell that a learned potential had quenched. A defect's structure is a minimum from a search about one site. It needn't be the lowest there, nor its charge the stable one. The cell has one defect for about 100 O, and a uniform background cancels any charge. Its O are matched to the perfect film's by the least movement, which also names any vacant site, and a distance from the defect is from the nearest of that site and its H. r²SCAN and LAK are meta-GGAs, and HSE06 is a screened hybrid. A quadrupole coupling, as NMR sees it, is C_Q = eQV_zz/h, where V_zz is the largest principal value in size of the electric field gradient at the nucleus, with the atoms at rest and no spin. η is that tensor's asymmetry, from 0 to 1, and near 1 the sign of C_Q means little. Q is 2.85783 for ²H, −25.58 for ¹⁷O, 772 for ¹¹⁵In, 107 for ⁷¹Ga and 122 for ⁶⁷Zn, in mb (Pyykkö, Mol. Phys. 116, 1328, 2018), the last good to 8%. The cores are frozen, so their polarisation is left out. The atoms described are any H, any hydroxyl's O, the nearest metal to any H on metal and, where electrons are trapped, the nearby metal or pair of metals whose spheres gain most s electrons in r²SCAN. Beside an H, those must also match the metals that hold the electrons in our DFT code. If that leaves no O or no metal, the most changed one is added, which is that within 4 Å whose 1s level the defect moves most, up or down. In, Ga and Zn count as bonded to O within 2.65, 2.35 and 2.5 Å, and to H within 2.45, 2.2 and 2.25, and H to O within 1.3.", "film's_making": "The film is modelled by 8 cubic, periodic and stoichiometric cells of 162 atoms, with no surface and no hydrogen of their own. A learned potential cooled each from a melt, at 30 K/ps from 1,900 to 700 K, at no pressure. Most compositions were cooled more slowly, but those like this one then tend to crystallise. r²SCAN relaxed the cells to zero pressure, though a cube keeps a shear stress of about 1 GPa, and aged them: it put a vacancy (neutral, and +2) or a proton at each O, or a hydride beside each metal atom, relaxed, undid that and relaxed again, and kept any form that was over 0.04 eV lower with no O–O or metal–metal bond. A wider search can still find lower ones. A sputtered or ALD film isn't made so, and its structure may differ.", "known_errors": "Against PySCF's r²SCAN with all electrons in 11 small molecules, the gradients at In, Ga and Zn were on average 10 to 12% too small with the usual potentials, and 2 to 4% with semicore ones, which free the next s and p shells. With either they were about 4% too small at O, and 3% too large at H. In four cells of amorphous InGaZnO₄, semicore potentials raised In's by 10%, Ga's by 9% and Zn's by 4%. No value here is corrected for that. In five defects' cells with the usual potentials, a cutoff of 600 eV or four k-points moved an element's in r²SCAN by under 1% on average. No larger cell was tried, and no second code has repeated a film.", "lab_check": "Against seven measured couplings of Zn, Ga and O in crystalline oxides and hydroxides, r²SCAN's median miss was 20%, which misses our bar of 15%, LAK's 20% and HSE06's 18%. r²SCAN's were 20 to 26% too small at three Ga, 43% at the one Zn, and up to 17% too large at three O. With semicore potentials, which we tried afterwards, its median miss was 18%. We found none at In or H, or in a film.", "series": "Quadrupole couplings: single H atoms in oxygen vacancies in amorphous In–Ga–Zn oxide (In:Ga:Zn = 1:1:2)", "cell": {"name": "cell 2, site 115, from a later search", "atoms_with_no_defect": "In18 Ga18 Zn36 O90", "side_Å": 12.79, "film's_density_g/cm³": 5.67}, "charge": "−1", "hydrogen_is": "H on metal", "metals_about_the_vacant_site_in_the_perfect_film": "InGaZn2", "atoms_within_4_Å_of_the_defect_or_described_below,_by_their_numbers_in_this_cell,_xyz_in_Å": "the vacant site: -2.38 0.03 -0.33; H 161: 0.00 0.00 0.00; Zn 44: -1.39 0.91 0.43; Zn 42: -3.29 1.18 -1.04; Ga 30: 0.74 -1.41 0.59; In 12: -3.09 -1.13 1.16; Zn 45: 1.33 1.78 0.93; O 123: 1.54 0.12 1.90; O 124: 0.27 -2.29 -1.00; O 139: -3.87 -0.08 -2.44; O 112: -0.43 2.70 0.39; O 111: -1.67 0.30 2.37; O 88: -2.20 -2.78 0.33; O 119: -0.74 -0.08 -2.84; Zn 49: 0.78 -1.24 -2.56; Ga 18: -2.33 -0.86 -3.15; O 93: 0.13 -2.24 2.19; O 90: -2.35 2.51 -2.35; O 153: 2.55 -1.94 0.48; O 121: -4.58 0.06 2.15; O 78: -5.13 1.92 -0.60; O 154: 2.45 -0.33 -2.30; Zn 62: -0.02 0.16 3.40; O 117: -2.22 -2.61 -2.73; O 114: 2.41 2.58 -0.57; Zn 65: 2.40 1.55 -2.27; O 142: -3.22 2.88 1.87; Ga 31: -1.20 -3.49 -1.15; Zn 64: 3.34 -0.68 1.74; O 120: -5.04 -2.41 1.17; In 0: -3.35 1.29 3.30", "about_this_form": ["In r²SCAN this form's highest filled level lies over the conduction edge or within 0.3 eV of it, so in a larger cell the band may take its electrons.", "Its H is bonded as at charge +1, and metals nearby trap the two further electrons. Except in Ga-rich films with no In, such forms nearly always lie over their site's form at +1 in HSE06, even with the Fermi level at the conduction edge.", "The film doesn't go back once this defect is undone, so its changes include a lasting rearrangement."], "nuclei": [{"nucleus": "²H of atom 161", "is": "an H on metal", "neighbours_(and_how_many_O_each_metal_has)": "Ga at 1.69 Å (4 O), Zn at 1.72 Å (2 O); nearest O at 2.44 and 2.51 Å", "C_Q_MHz": {"r²SCAN": 0.07, "LAK": 0.072, "HSE06": 0.072}, "η": {"r²SCAN": 0.21, "LAK": 0.2, "HSE06": 0.22}}, {"nucleus": "¹⁷O of atom 153", "is": "the most changed O within 4 Å", "neighbours_(and_how_many_O_each_metal_has)": "Ga at 1.81 Å (4 O), Ga at 1.89 Å (4 O), Zn at 1.95 Å (4 O)", "from_the_defect_Å": 3.24, "in_the_perfect_film": "Ga at 1.83 Å (4 O), Ga at 1.86 Å (4 O), Zn at 1.87 Å (4 O)", "moved_from_there_Å": 0.11, "in_the_perfect_film_in_r²SCAN": {"C_Q_MHz": 5.39, "η": 0.27}, "C_Q_MHz": {"r²SCAN": -4.47, "LAK": -4.23, "HSE06": -4.66}, "η": {"r²SCAN": 0.98, "LAK": 0.96, "HSE06": 0.98}}, {"nucleus": "⁷¹Ga of atom 30", "is": "the nearest metal to an H on metal", "neighbours": "O at 1.87, 1.89, 1.91 and 2.17 Å; H at 1.69 Å; nearest metal Zn at 2.93 Å", "from_the_defect_Å": 1.69, "in_the_perfect_film": "O at 1.81, 1.85, 1.86 and 1.88 Å; nearest metal Zn at 3.11 Å", "moved_from_there_Å": 0.14, "in_the_perfect_film_in_r²SCAN": {"C_Q_MHz": -17.7, "η": 0.32}, "C_Q_MHz": {"r²SCAN": 15.4, "LAK": 15.4, "HSE06": 15.7}, "η": {"r²SCAN": 0.57, "LAK": 0.56, "HSE06": 0.58}}, {"nucleus": "⁶⁷Zn of atom 44", "is": "a metal with a share of the trapped electrons", "neighbours": "O at 2.03 and 2.06 Å; H at 1.72 Å; nearest metal Zn at 2.42 Å", "from_the_defect_Å": 1.52, "in_the_perfect_film": "O at 1.94, 1.97, 2.00 and 2.03 Å; nearest metal Zn at 2.69 Å", "moved_from_there_Å": 0.43, "s_electrons_gained_in_r²SCAN": 0.1, "in_the_perfect_film_in_r²SCAN": {"C_Q_MHz": 22.8, "η": 0.48}, "C_Q_MHz": {"r²SCAN": -11.9, "LAK": -13.0, "HSE06": -13.2}, "η": {"r²SCAN": 0.51, "LAK": 0.46, "HSE06": 0.47}}, {"nucleus": "⁶⁷Zn of atom 42", "is": "a metal with a share of the trapped electrons", "neighbours": "O at 1.97, 2.03 and 2.08 Å; nearest metal Zn at 2.42 Å", "from_the_defect_Å": 1.64, "in_the_perfect_film": "O at 1.93, 1.93, 2.02 and 2.03 Å; nearest metal Ga at 2.71 Å", "moved_from_there_Å": 0.41, "s_electrons_gained_in_r²SCAN": 0.07, "in_the_perfect_film_in_r²SCAN": {"C_Q_MHz": 17.9, "η": 0.6}, "C_Q_MHz": {"r²SCAN": -11.5, "LAK": -12.4, "HSE06": -12.3}, "η": {"r²SCAN": 0.87, "LAK": 0.82, "HSE06": 0.76}}], "other_atoms_within_4_Å": {"columns": "the atom (and its neighbours), its distance from the defect in Å, C_Q in MHz in the perfect film in r²SCAN, the same here in r²SCAN, LAK and HSE06, and η here in r²SCAN", "rows": ["In 12 (5 O, was 6 O) 2.02 -300 -317 -312 -336 0.70", "Zn 45 (4 O) 2.41 -29.2 -20.1 -20.4 -21.0 0.24", "O 123 (GaZn3, was GaZn2) 2.44 -3.38 2.71 2.59 2.79 0.17", "O 124 (Ga2Zn) 2.51 5.18 5.47 5.13 5.69 0.24", "O 139 (InGaZn2) 2.59 -2.53 2.48 2.34 2.61 0.84", "O 112 (InGaZn2) 2.76 4.15 3.26 3.04 3.43 0.76", "O 111 (In2Zn2) 2.81 -1.57 2.45 2.24 2.53 0.42", "O 88 (In2Ga) 2.89 3.55 -4.36 -4.00 4.55 0.99", "O 119 (InGaZn) 2.93 5.20 4.22 3.86 4.48 0.23", "Zn 49 (4 O) 2.95 -19.3 22.5 22.8 22.8 0.38", "Ga 18 (4 O) 2.96 23.7 32.4 32.5 33.8 0.20", "O 93 (In2Ga) 3.13 4.54 4.80 4.48 5.05 0.72", "O 90 (In2Zn) 3.20 6.29 6.52 6.13 6.82 0.30", "O 121 (In3) 3.31 2.70 3.46 3.09 3.67 0.36", "O 78 (InZn3) 3.35 2.34 1.74 1.66 1.85 0.78", "O 154 (Zn3) 3.38 4.76 4.65 4.38 4.80 0.10", "Zn 62 (4 O, was 3 O) 3.40 31.0 -23.5 -24.0 -24.2 0.56", "O 117 (InGa2) 3.57 3.85 4.08 3.70 4.32 0.84", "O 114 (InZn3) 3.57 -1.79 -1.41 -1.25 -1.48 0.56", "Zn 65 (4 O) 3.65 23.1 24.3 24.8 24.9 0.61", "O 142 (In2Ga) 3.70 4.31 5.09 4.73 5.38 0.38", "Ga 31 (6 O) 3.80 -8.5 14.6 14.9 15.1 0.42", "Zn 64 (4 O) 3.82 -40.1 -19.4 -19.7 -20.5 0.26", "O 120 (In2GaZn) 3.91 -2.52 2.25 2.06 2.41 0.76", "In 0 (6 O) 3.97 -288 -250 -250 -265 0.25"]}, "run_times": ["r²SCAN ground state, with core levels and field gradients, in VASP, 2 runs (162 atoms): 565 to 608 s each on 16 vCPUs (AMD EPYC, Intel Xeon).", "LAK ground state, with core levels and field gradients, in VASP (162 atoms): 841 s on 16 vCPUs (AMD EPYC).", "HSE06 ground state, with core levels and field gradients, in VASP (162 atoms): 2,740 s on 16 vCPUs (Intel Xeon)."]}